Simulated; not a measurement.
{"formula": "As2Se3", "space_group": "C2/m", "property": "point defect", "of": {"defect": "As on Se's site", "site": ["Se", "4i", 0.2728, 0, 0.3346]}, "method": {"name": "HSE06 supercell at one k-point, with the atoms relaxed from where r²SCAN+rVV10 left them after a search in PBEsol, and corrected for its size, with r²SCAN+rVV10's changes of energy in a larger supercell of 100 atoms", "program": "VASP 6.6.1, with our DFT code for the band gap and the permittivities, and pydefect 0.10.1 for the correction", "known_error": "This sort of defect wasn't checked systematically, but donors' levels deeper than 0.1 eV were 0.3 eV from measured ones on average, and anion vacancies' 0.5 eV; those tests had no larger supercell and no relaxation in the hybrid."}, "notes": ["Only the nearest neighbours are listed, so longer bonds may be left out. An element's sites are numbered in the order in which the structure lists them.", "The remaining notes are on the crystal's structure and ground state.", "The measured crystal that matches it was made under high pressure, and may be only metastable at normal pressure.", "A real form can lie above another if it is made at high pressure or temperature. DFT can also misrank two forms, as r²SCAN puts rutile above anatase, and hcp Co above bcc."], "caution": "Some of these results are doubtful; see the notes after them.", "values": {"host_band_gap_eV": 1.01, "stable_charges": [1, -1], "further_charges_may_be_stable": true, "transition_levels": [{"charges": "+1/-1", "above_valence_band_eV": 0.37, "below_conduction_band_eV": 0.63}]}, "structure": {"cell": {"a": 13.679, "b": 3.734, "c": 9.503, "beta": 94.74}, "sites": [["As", "4i", 0.1154, 0, 0.4328], ["As", "4i", 0.2955, 0, 0.8623], ["Se", "4i", 0.1309, 0, 0.9661], ["Se", "4i", 0.2728, 0, 0.3346], ["Se", "4i", 0.4665, 0, 0.7111]], "relaxed_in": "r²SCAN+rVV10", "starting_structure": "a measured one from the Crystallography Open Database"}, "ground_state": {"method": "r²SCAN+rVV10", "program": "our DFT code", "energy_above_hull_meV_per_atom": 14, "magnetic_order": "none"}, "notes_on_the_results": {"notes": ["Charges from +1 to −1 were calculated, in a supercell of 50 atoms whose images lie 9.5 Å apart. There, at one mean-value k-point, away from Γ, VASP relaxed 59 defect structures with PBEsol, and then, with r²SCAN+rVV10, the best at each charge that the defect held. A relaxation stops, often at its first step in the second functional, once it is predicted to gain under 4 meV more in the first or 8 meV in the second, and that gain is counted. One that runs out of steps may have up to 50 meV left. The size correction (after Kumagai and Oba) uses a static permittivity of 13 to 99 by axis. Each of three sites of Se had its own search through the charges. The numbers here are for the site Se2, on which the defect costs least in r²SCAN+rVV10, to within 0.05 eV, at a charge of +1.", "VASP then relaxed the perfect cell and three of the defect's structures in HSE06, on the same lattice but without dispersion forces. The perfect cell's atoms moved by up to 0.03 Å, which gained 0.11 eV, and the defect's structures were given the same moves beforehand. The valence-band top is the perfect cell's highest level, moved by r²SCAN's step from its k-point to the true top. The gap of 1.01 eV is HSE06's by our DFT code on r²SCAN's structure, less the 0.05 eV by which relaxing narrowed it at the cell's k-point.", "With r²SCAN+rVV10, VASP also relaxed the states that are stable or nearly so in a larger supercell, of 100 atoms whose images lie 13.7 Å apart, and corrected them likewise. That changed their energies by +0.16 eV at +1, +0.06 eV at 0 and +0.04 eV at −1. HSE06 wasn't run in that cell, and its energies at those charges are given the same changes.", "As the Fermi level rises through the gap, the defect's charge seems to go from +1 to −1. (+1/−1) lies 0.37 eV above the valence-band top and 0.63 eV below the conduction-band bottom. It takes more than one electron at once (negative U), and there the charge 0 lies 0.24 eV higher.", "Counting from the valence-band top, the study from r²SCAN+rVV10's energies, in HSE06's gap of 1.06 eV on r²SCAN's structure, has (+1/−1) at 0.20 eV.", "At a charge of −1, it has 3 As at 2.47 to 2.52 Å, where Se had 3 As at 2.40 to 2.75 Å. At a charge of +1, it has 1 Se at 2.44 Å and 2 As at 2.51 to 2.54 Å, where Se had 3 As at 2.40 to 2.75 Å, and lies 0.7 Å off the site.", "The defect's own relaxation in HSE06 gained 0.07 eV at +1, 0.03 eV at 0 and 0.05 eV at −1.", "The levels on the other sites are only for information, and are from r²SCAN+rVV10's energies in the first supercell, counted from HSE06's valence-band top. On Se3 it costs 0.19 eV less in mid-gap, and has (+1/−1) at 0.07 eV. On Se1 it costs 0.05 eV more in mid-gap, and has (+1/−1) at 0.27 eV.", "The study in r²SCAN has these doubts, which the hybrid hasn't tested. A separate search, for the crystal's doping limits, found this defect lower in the first supercell, with a formation energy at the valence-band top of 0.84 eV at a charge of −1, though perhaps on another site. So a stable charge or a level may be missing or wrong here.", "The remaining notes are on the crystal's structure and ground state.", "The crystal lies 14 meV per atom above another structure of this formula, a measured one (COD 9011471) in space group P2_1/c, whose strongest bonds, judged by their lengths, form layers.", "At its size, the gap in r²SCAN+rVV10 is typically 20 to 40% too narrow, by our tests, and can be under half the real one."]}, "run_times": {"this_property": ["Our DFT code, r²SCAN single point, 2 runs (10 atoms): 6 s (40 k-points) and 14 s (160 k-points) on 4 vCPUs (AMD EPYC).", "Our DFT code, r²SCAN single point with band energies, 2 runs (10 atoms, 108 k-points): 7 s (bands at 67 k-points) and 11 s (bands at 157 k-points) on 16 vCPUs (AMD EPYC).", "Our DFT code, r²SCAN single point with band energies, 5 runs (10 atoms): from 9 s (108 k-points, bands at 10 k-points) to 18 s (108 k-points, bands at 55 k-points) on 4 vCPUs (AMD EPYC), summing to 65 s.", "Our DFT code, HSE06 single point with band energies (10 atoms, 81 k-points, bands at 13 k-points): 4.7 min on 16 vCPUs (AMD EPYC).", "Our DFT code, r²SCAN DFPT Γ-point phonons, permittivity and Born charges with their ground state (10 atoms, 108 k-points, 450-point k-mesh for the density and further k-points of its own for the field's response): 3.0 min on 16 vCPUs (AMD EPYC).", "pydefect, finite-size charge corrections, 61 runs: 2 to 4 s each on 4 vCPUs, summing to 2.9 min.", "Its runs, timed or not, include those on the perfect crystal, and the semilocal search for the defect's structures."]}}